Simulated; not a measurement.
{"title": "On NiCl₂(10-14), one Ni atom takes 1 NMe₂ in exchange for the surface's halide", "sort": "ligand exchange", "process": "A model of a step in thermal atomic layer etching. Materials and reagents are varied systematically, so this pair needn't be a known or workable etch.", "surface": "NiCl₂(10-14). The reacting atom is one of the top Ni atoms, chosen for its low coordination. It starts with 5 Cl as neighbours, of which no Cl is terminal.", "notation": "Each energy is that of its equation's right side less the left, so it's negative where energy is released. What isn't in square brackets is a gas. NMe₂ is dimethylamide.", "series": [{"series": "On chlorides, heavier halides and chlorinated surfaces, a metal atom takes 1 NMe₂ in exchange for the surface's halide", "what_changes": "the surface", "here": "NiCl₂(10-14)"}, {"series": "On the (10-14) face of a dichloride of the CdCl₂ type, a metal atom takes 1 NMe₂ in exchange for the surface's halide", "what_changes": "the compound", "here": "NiCl₂"}, {"series": "On NiCl₂(10-14), one Ni atom takes 1 of an anionic ligand in exchange for the surface's halide", "what_changes": "the ligand", "here": "NMe₂"}, {"series": "On NiCl₂(10-14), one Ni atom takes one NMe₂ after another", "what_changes": "their number", "here": 1}], "method": {"slab": "The slab was cut from the crystal, at r²SCAN+rVV10's lattice, as a stoichiometric and nonpolar one whose ending the learned potential PET-MAD chose. Both its sides were relaxed in r²SCAN+rVV10 before its lowest atoms were held. Its ions start in high spin, all parallel. The searches for lower electronic states keep that order, and no Hubbard U is used. For this record DFT relaxed all but the 18 held atoms of the slab's 72 (Ni₂₄Cl₄₈), in a periodic cell of 12.48 by 12.48 Å at 112° (1.44 nm²) that is 27.5 Å high.", "dft": "Plane-wave PAW DFT in our DFT code, with a cutoff of 570 eV (around which the plane waves fade out), the Γ point alone, Gaussian smearing of 0.02 eV and a dipole correction. Each gas is one molecule in a box, at the same cutoff. Structures were converged on r²SCAN+rVV10's own forces, to 0.03 eV/Å unless a doubt says otherwise, by our optimiser, in which a learned potential only chooses the next point. Each energy is then a single point with a search for lower electronic states, magnetic ones included. The values in HSE06-D3(BJ), rev-vdW-DF2, RPBE and ωB97M-V are such single points on r²SCAN+rVV10's structures, and not those methods' own minima or saddles. RPBE has no dispersion term, so can put a state that dispersion binds, as it does a large adsorbed molecule, far too high.", "search": "Each changed surface was searched with the potential PET-MAD-S 1.6, learned from r²SCAN without spin, with D3(BJ) added, in 144 to 480 relaxations from random starts, short hot dynamics, ligands placed anew and hops of anions. That potential was shown Mg in place of Ni, and Zn for the reacting atom. The lowest forms were then annealed and ranked again by a second learned potential, for further starts. Only forms in which every ligand is whole and bonded to the reacting atom, and no other metal atom has moved by over 1.6 Å, were counted. Those counts include a deeper search, from new starts and with more moves of anions, for the surface without its Ni atom and 2 Cl. The vacancy was also searched without the limit on moves, which gained 0.1 eV at most. Molecules' shapes and spins were searched with the learned potential OrbMol-v2. DFT relaxed the lowest one or few of each, and its own lowest is given. A lower form may exist.", "crystal": "The bulk crystal is NiCl₂ in the space group R-3m, relaxed in r²SCAN+rVV10, with a 7×7×7 mesh of k-points. It starts as a ferromagnet, and its largest moment in μB ends at 1.7 in HSE06-D3(BJ), 1.5 in RPBE, 1.4 in rev-vdW-DF2, 1.6 in r²SCAN+rVV10 and 1.7 in ωB97M-V."}, "known_errors": ["This sort missed our check against the temperatures at which chlorosilanes and TiCl₄ begin to etch fluoride powders, which tests only an order. Over 17 cases, the energy of an atom's whole removal from one flat face in r²SCAN+rVV10 put 28 of 38 like pairs (74%) in the measured order, where the mark was 75% and chance gives 50%. Those cases rest on seven slabs, and no other ligand or sort of surface was tested.", "A search with twice the effort and another seed led DFT to a form of one of the changed surfaces over 0.1 eV lower in 11 of 46 repeated cases (by up to 1.33 eV). Those repeats were made without any deeper search. On halides, slabs with 1.5 to 2.1 times the atoms changed 12 cases' energies by 0.076 eV on average (2.1% of their mean size), and by at most 0.22. VASP, on the same structures and where it found the same total moments, changed 26 cases' energies by 0.035 eV on average (1.3% of their mean size), and by at most 0.18. A finer k-mesh changed 24 cases' energies by 0.007 eV on average (0.2% of their mean size), and by at most 0.08.", "With two or more ligands on the atom, one search alone can miss a far lower form. ", "Molecules and crystals passed our check of the changes between like cases, against measured or tabulated enthalpies, which include the vibrations that these energies lack. r²SCAN+rVV10's mean errors, with their shares of the enthalpies' mean size, were 0.17 eV (5%) for 19 sublimations of halides, 0.10 eV (9%) for 13 gaseous dimers and adducts, 0.31 eV (33%) for 9 gas reactions that each exchange two to four F for Cl (half of it from InF₃ alone) and 0.33 eV (35%) for 4 reactions that form gaseous acetylacetonates. In the first two groups its values mostly lie above the enthalpies. On r²SCAN+rVV10's structures the four shares were 4, 8, 50 and 52% in HSE06-D3(BJ); 11, 10, 39 and 46% in rev-vdW-DF2; 43, 42, 41 and 53% in RPBE; 4, 5, 35 and 24% in ωB97M-V.", "Energies are electronic ones, extrapolated to no smearing, with no zero-point, thermal or entropy terms and no spin–orbit coupling. They hold for this slab and coverage, and the slab's size wasn't varied for this case.", "These are differences between minima. No barrier was calculated, nor any decomposition of the ligands, and each gas is the one written molecule, though some would condense or form larger ones."], "values": [{"quantity": "energy to take up the last ligand from its acid", "definition": "[the starting surface] + HNMe₂ → [the surface with 1 NMe₂ on its Ni atom and 1 Cl fewer] + HCl", "eV": {"r²SCAN+rVV10": 0.63, "HSE06-D3(BJ)": 0.73, "rev-vdW-DF2": 0.52, "RPBE": 0.94}, "agreement": "The 3 methods with dispersion agree on the sign, and span 0.21 eV, or 33% of r²SCAN+rVV10's value. RPBE, without dispersion, has the same sign as r²SCAN+rVV10."}, {"quantity": "energy for the atom to leave with its ligands", "definition": "[the surface with 1 NMe₂ on its Ni atom and 1 Cl fewer] → [the surface without its Ni atom and 2 Cl] + NiCl(NMe₂)", "eV": {"r²SCAN+rVV10": 3.46, "HSE06-D3(BJ)": 3.34, "rev-vdW-DF2": 2.77, "RPBE": 1.09}, "agreement": "The 3 methods with dispersion agree on the sign, and span 0.69 eV, or 20% of r²SCAN+rVV10's value. RPBE, without dispersion, has the same sign as r²SCAN+rVV10."}, {"quantity": "energy for the atom to leave as its plain halide", "definition": "[the starting surface] → [the surface without its Ni atom and 2 Cl] + NiCl₂", "eV": {"r²SCAN+rVV10": 3.42, "HSE06-D3(BJ)": 3.31, "rev-vdW-DF2": 2.75, "RPBE": 1.39, "ωB97M-V": 3.47}, "agreement": "The 4 methods with dispersion agree on the sign, and span 0.72 eV, or 21% of r²SCAN+rVV10's value. RPBE, without dispersion, has the same sign as r²SCAN+rVV10."}, {"quantity": "energy of the whole removal from this site", "definition": "[the starting surface] + HNMe₂ → [the surface without its Ni atom and 2 Cl] + NiCl(NMe₂) + HCl", "eV": {"r²SCAN+rVV10": 4.09, "HSE06-D3(BJ)": 4.08, "rev-vdW-DF2": 3.29, "RPBE": 2.03, "ωB97M-V": 4.31}, "agreement": "The 4 methods with dispersion agree on the sign, and span 1.02 eV, or 25% of r²SCAN+rVV10's value. RPBE, without dispersion, has the same sign as r²SCAN+rVV10."}, {"quantity": "energy of the whole removal from the bulk crystal", "definition": "[one Ni atom's share of the bulk crystal] + HNMe₂ → NiCl(NMe₂) + HCl", "eV": {"r²SCAN+rVV10": 3.28, "HSE06-D3(BJ)": 3.34, "rev-vdW-DF2": 2.58, "RPBE": 1.52, "ωB97M-V": 3.47}, "agreement": "The 4 methods with dispersion agree on the sign, and span 0.89 eV, or 27% of r²SCAN+rVV10's value. RPBE, without dispersion, has the same sign as r²SCAN+rVV10."}], "notes": ["In rev-vdW-DF2 a slab has next to no gap where r²SCAN+rVV10 gives it one, so those values are less sure."], "states": {"about": "All of these are r²SCAN+rVV10's, unless a key names another method. An atom's number is its place in the cell, and a bonded neighbour is any atom within about 1.3 times the sum of the covalent radii. Atoms' moments are Hirshfeld's. A slab's gap and edges are those of the whole thin slab at its k-points, surface states and underside included, so they aren't the material's own. Where a molecule has no bound empty level, its LUMO is a state of its box. The dipole is the whole cell's, and is positive where its positive end is on top. Numbers differ from state to state. Positions are those of the reacting atom, its ligands and their bonded neighbours, or of the atoms around a vacancy, with the vacuum along +z.", "each": [{"state": "the starting surface", "formula": "Ni₂₄Cl₄₈", "bonded_neighbours_Å": {"Ni23": "Cl61 2.30, Cl66 2.30, Cl48 2.32, Cl58 2.41, Cl57 2.41"}, "bonds_that_tie_it_to_the_surface_Å": {"Ni23": [2.3, 2.3, 2.32, 2.41, 2.41]}, "bader_charges_e": {"Ni23": 1.11}, "moments_muB": {"cell": 48.0, "Ni23": 1.62, "sizes on the other Ni": "1.59 to 1.62"}, "gap_eV": {"r²SCAN+rVV10": 1.77, "HSE06-D3(BJ)": 3.66}, "band_edges_from_the_vacuum_eV": {"r²SCAN+rVV10": {"highest_filled": -6.74, "lowest_empty": -4.97}, "HSE06-D3(BJ)": {"highest_filled": -7.54, "lowest_empty": -3.88}}, "dipole_e_Å": 0.0, "positions_Å": "Ni23 9.66 1.98 13.49; Cl48 9.74 2.10 11.17; Cl57 9.17 4.34 13.56; Cl58 12.03 2.41 13.56; Cl61 10.26 -0.20 13.86; Cl66 7.41 1.73 13.87"}, {"state": "the surface with 1 NMe₂ on its Ni atom and 1 Cl fewer", "formula": "Ni₂₄C₂H₆NCl₄₇", "other_starts_relaxed_by_dft_lie_higher_by_eV": [0.0, 0.61], "bonded_neighbours_Å": {"Ni23": "N72 1.99, Cl48 2.35, Cl65 2.35, Cl58 2.41, Cl57 2.46"}, "bonds_that_tie_it_to_the_surface_Å": {"Ni23": [2.35, 2.35, 2.41, 2.46]}, "ligands'_bonds_to_metal_atoms_Å": ["NMe₂: N72–Ni23 1.99, N72–Ni24 1.99"], "rise_from_its_starting_place_Å": 0.18, "bader_charges_e": {"Ni23": 1.1, "N72": -1.11, "sum over the ligands": -0.39}, "moments_muB": {"cell": 48.0, "Ni23": 1.61, "N72": 0.19, "sizes on the other Ni": "1.59 to 1.62"}, "gap_eV": {"r²SCAN+rVV10": 0.99, "HSE06-D3(BJ)": 2.81}, "band_edges_from_the_vacuum_eV": {"r²SCAN+rVV10": {"highest_filled": -5.69, "lowest_empty": -4.71}, "HSE06-D3(BJ)": {"highest_filled": -6.46, "lowest_empty": -3.65}}, "dipole_e_Å": 0.24, "positions_Å": "Ni23 9.91 2.15 13.67; Ni24 12.58 0.35 13.67; Cl48 9.82 2.14 11.32; Cl57 9.23 4.51 13.59; Cl58 12.25 2.74 13.60; Cl65 7.61 1.84 14.06; N72 10.67 0.40 14.23; C73 9.90 -0.75 13.80; C74 10.71 0.45 15.70; H75 8.87 -0.69 14.18; H76 10.34 -1.68 14.17; H77 9.87 -0.79 12.72; H78 9.69 0.53 16.12; H79 11.29 1.31 16.05; H80 11.16 -0.46 16.12"}, {"state": "HNMe₂", "formula": "C₂H₇N", "bonded_neighbours_Å": {"H1": "N2 1.01"}, "bader_charges_e": {"H1": 0.34, "N2": -1.03}}, {"state": "HCl", "formula": "HCl", "bonded_neighbours_Å": {"H1": "Cl2 1.28"}, "bader_charges_e": {"H1": 0.29, "Cl2": -0.29}}, {"state": "the surface without its Ni atom and 2 Cl", "formula": "Ni₂₃Cl₄₆", "other_starts_relaxed_by_dft_lie_higher_by_eV": [0.0, 1.11], "bonded_neighbours_Å": {"Cl47": "Ni19 2.32, Ni16 2.32", "Cl57": "Ni23 2.20, Ni19 2.41", "Cl56": "Ni22 2.20, Ni16 2.41", "Ni23": "Cl57 2.20, Cl59 2.24, Cl60 2.29, Cl58 2.30", "Ni22": "Cl56 2.20, Cl63 2.24, Cl54 2.29, Cl45 2.29", "Cl59": "Ni23 2.24, Ni17 2.34", "Ni21": "Cl52 2.36, Cl53 2.37, Cl55 2.38, Cl58 2.40, Cl33 2.40, Cl60 2.44", "Ni17": "Cl61 2.29, Cl33 2.32, Cl59 2.34, Cl48 2.39, Cl60 2.41"}, "moments_muB": {"cell": 46.0, "sizes on the other Ni": "1.59 to 1.64"}, "gap_eV": {"r²SCAN+rVV10": 1.41, "HSE06-D3(BJ)": 3.27}, "dipole_e_Å": 0.2, "positions_Å": "Ni17 15.47 -1.84 13.50; Ni21 15.00 0.59 11.11; Ni22 6.77 4.25 13.47; Ni23 12.85 0.17 13.47; Cl47 9.73 2.09 11.12; Cl56 8.97 4.28 13.61; Cl57 12.05 2.21 13.61; Cl59 13.18 -2.00 13.97"}, {"state": "NiCl(NMe₂)", "formula": "NiC₂H₆NCl", "other_starts_relaxed_by_dft_lie_higher_by_eV": [0.36], "bonded_neighbours_Å": {"Ni1": "N3 1.77, Cl2 2.06"}, "bader_charges_e": {"Ni1": 0.85, "Cl2": -0.6, "N3": -1.08}, "moments_muB": {"molecule": 2.0, "Ni1": 1.41, "N3": 0.33, "Cl2": 0.12}, "homo_lumo_gap_eV": {"r²SCAN+rVV10": 1.42, "HSE06-D3(BJ)": 3.4}, "positions_Å": "Ni1 7.02 9.81 8.11; Cl2 6.22 11.68 7.78; N3 7.97 8.31 8.03; C4 7.77 7.22 8.96; C5 9.00 8.04 7.07; H6 6.98 7.45 9.68; H7 8.69 7.00 9.51; H8 7.48 6.30 8.42; H9 9.12 8.89 6.39; H10 9.96 7.85 7.56; H11 8.76 7.15 6.47"}, {"state": "NiCl₂", "formula": "NiCl₂", "bonded_neighbours_Å": {"Ni1": "Cl3 2.04, Cl2 2.04"}, "bader_charges_e": {"Ni1": 0.99, "Cl3": -0.49}, "moments_muB": {"molecule": 2.0, "Ni1": 1.55, "Cl2": 0.22, "Cl3": 0.22}}]}, "run_times": ["r²SCAN+rVV10 relaxation in our DFT code, with the learned potential PET-MAD choosing the steps, 10 runs (69 to 80 atoms): 149 to 568 s each on 16 vCPUs (AMD EPYC, Intel Xeon).", "r²SCAN+rVV10 single point in our DFT code, with a search for lower electronic states, 10 runs (69 to 80 atoms): 85 to 208 s each on 16 vCPUs (AMD EPYC, Intel Xeon).", "search for low forms with the learned potential PET-MAD and D3(BJ), 3 runs (69 to 80 atoms): 645 to 751 s each on 16 vCPUs (AMD EPYC, Intel Xeon).", "search for low forms with the learned potential PET-MAD and D3(BJ), 3 runs (69 to 72 atoms): 618 to 865 s each on 32 vCPUs (AMD EPYC, Intel Xeon).", "rev-vdW-DF2 single point in our DFT code, with a search for lower electronic states, 4 runs (69 to 80 atoms): 80 to 119 s each on 16 vCPUs (AMD EPYC).", "RPBE single point in our DFT code, with a search for lower electronic states, 4 runs (69 to 80 atoms): 42 to 84 s each on 16 vCPUs (AMD EPYC).", "HSE06-D3(BJ) single point in our DFT code, with a search for lower electronic states, 4 runs (69 to 80 atoms): 19 to 25 s each on one H200.", "ωB97M-V single point in our DFT code, with a search for lower electronic states, 3 runs (69 to 72 atoms): 49 to 63 s each on one H200.", "anneals by molecular dynamics, and relaxations with a learned potential, and not DFT, 3 runs (69 to 80 atoms): 98 to 121 s each on one shared H100.", "search for a molecule's low forms with the learned potential OrbMol-v2, 4 runs (2 to 11 atoms): 9 to 44 s each on 8 vCPUs (AMD EPYC).", "r²SCAN+rVV10 relaxation of a molecule in our DFT code, with the learned potential OrbMol-v2 choosing the steps, 5 runs (2 to 11 atoms): 13 to 709 s each on 16 vCPUs (AMD EPYC, Intel Xeon).", "r²SCAN+rVV10 single point of a molecule in our DFT code, with a search for lower electronic states, 4 runs (2 to 11 atoms): 37 to 1,002 s each on 8 vCPUs (AMD EPYC, Intel Xeon).", "rev-vdW-DF2 single point of a molecule in our DFT code, with a search for lower electronic states, 3 runs (2 to 10 atoms): 21 to 54 s each on 8 vCPUs (AMD EPYC).", "RPBE single point of a molecule in our DFT code, with a search for lower electronic states, 3 runs (2 to 10 atoms): 9 to 25 s each on 8 vCPUs (AMD EPYC).", "HSE06-D3(BJ) single point of a molecule in our DFT code, with a search for lower electronic states, 2 runs (2 to 10 atoms): 17 to 29 s each on 8 vCPUs (AMD EPYC).", "ωB97M-V single point of a molecule in our DFT code, with a search for lower electronic states, 2 runs (2 to 10 atoms): 60 to 83 s each on 8 vCPUs (AMD EPYC).", "r²SCAN+rVV10 single point of a molecule in our DFT code, with a search for lower electronic states (11 atoms): 150 s on 16 vCPUs (Intel Xeon).", "rev-vdW-DF2 single point of a molecule in our DFT code, with a search for lower electronic states (11 atoms): 62 s on 16 vCPUs (AMD EPYC 9755).", "RPBE single point of a molecule in our DFT code, with a search for lower electronic states (11 atoms): 32 s on 16 vCPUs (Intel Xeon).", "HSE06-D3(BJ) single point of a molecule in our DFT code, with a search for lower electronic states (11 atoms): 358 s on 16 vCPUs (Intel Xeon).", "ωB97M-V single point of a molecule in our DFT code, with a search for lower electronic states (11 atoms): 600 s on 16 vCPUs (Intel Xeon).", "HSE06-D3(BJ) single point of a molecule in our DFT code, with a search for lower electronic states (3 atoms): 13 s on one H200.", "ωB97M-V single point of a molecule in our DFT code, with a search for lower electronic states (3 atoms): 22 s on one H200.", "r²SCAN+rVV10 single point of the bulk crystal in our DFT code, with a search for lower electronic states (3 atoms): 4 s on 16 vCPUs (AMD EPYC).", "rev-vdW-DF2 single point of the bulk crystal in our DFT code, with a search for lower electronic states (3 atoms): 5 s on 16 vCPUs (AMD EPYC).", "RPBE single point of the bulk crystal in our DFT code, with a search for lower electronic states (3 atoms): 4 s on 16 vCPUs (AMD EPYC).", "HSE06-D3(BJ) single point of the bulk crystal in our DFT code, with a search for lower electronic states (3 atoms): 46 s on 16 vCPUs (AMD EPYC).", "ωB97M-V single point of the bulk crystal in our DFT code, with a search for lower electronic states (3 atoms): 14 s on one H200."]}